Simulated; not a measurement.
{"film": "Rh", "face": "Rh(111)", "precursor": "Rh(C2H4)2Cp", "co_reactants": ["chd"], "abbreviations": {"chd": "1,3-cyclohexadiene, C6H8", "CpH": "cyclopentadiene, C5H6", "Cp": "cyclopentadienyl, C5H5", "C6H6": "benzene, C6H6"}, "about": "A calculated cycle of thermal atomic layer deposition (ALD), in growth on one face of the film itself, so it says nothing of nucleation on another material. Its values are calculated, and use a measurement only where they say so. The precursor and the process may never have been tried, and volatility wasn't calculated. * marks an adsorbed species, (g) a gas and (s) a solid. Formulas show which atoms are joined, and no multiple bonds.", "caveat": "In rev-vdW-DF2's tests of this slab with Cl, CO and an adatom, a finer k-mesh than the energies' moved an energy of adsorption by up to 0.01 eV (0.6%), a wider cell (where the site was the same) by 0.04 eV (2.1%), and more held layers by 0.06 eV (3.0%), where the percentages are of those energies' mean size. The clean slab has no moment in rev-vdW-DF2, but r²SCAN+rVV10 has a magnetic state that is 3 meV an atom lower, which isn't used.", "series": ["Thermal ALD on Rh(111) with chd, in which the metal's precursor changes", "Thermal ALD on Rh(111) from Rh(C2H4)2Cp, in which the co-reactant changes", "Thermal ALD from Rh(C2H4)2Cp and chd, in which the film or its face changes"], "conditions": "Rh(C2H4)2Cp at 10 Pa for 2 s, then chd at 100 Pa for 10 s, each followed by 5 s in vacuum.", "method": {"slab": "The slab was cut from the crystal at rev-vdW-DF2's lattice (a = 3.811 Å), and is 6.6 Å thick, with its lowest 50% of atoms held.", "dft": "Plane-wave PAW DFT in our DFT code. Each adsorbed fragment and each step was calculated alone on a slab about 11 to 14 Å wide. Learned potentials proposed poses and paths, and rev-vdW-DF2 gave the structures and the adsorbates' harmonic vibrations. r²SCAN+rVV10, optB88-vdW and RPBE are single points on those. optB88-vdW is close kin to rev-vdW-DF2, so their agreement shows little. RPBE has no dispersion, and can leave a molecule unbound on those structures, which acts as a false barrier to its landing, so its kinetics means little for bulky precursors.", "network": "The steps were listed by rule: the loss of each ligand, the scissions of small fragments, chosen transfers of H and of ligands, and the ways to volatile products. A step outside that list may be faster. A metal complex or silane that any of our cycles doses is taken only in the pose in which it lands, even where a step makes it on the face. Some have a form that is lower by 0.2 to about 2 eV, so such a step can be far too slow. A larger ligand breaks down only by the one or two routes that a rough search with the learned potential PET-MAD found easiest, and takes H in one order. That choice matters: for one Ru precursor, adding other cycles' carbon fragments cut the growth 7 to 600 times, and the precursor's own deposition thousands of times.", "rates": "Harmonic transition-state theory, on the adsorbates' own modes less a saddle's lowest, with those under 50 cm⁻¹ raised to that, and ideal gases with their full entropy. There's no tunnelling, and equivalent paths count once. Diffusion and a molecule's landing in its adsorbed state are assumed to have no barrier. An atom joins or leaves a solid, with no barrier, as a bare adatom. On a flat face a lone one usually lies well above the solid, so the last ligand may leave more easily at a real step or island. A metal atom can also do so with one of the face's O, as at a kink, and in a further run with one halogen. Either can give etching, which may or may not be real. Where DFT's layers of a compound film's own elements, or of Al or Zn, gather into islands, atoms also pass straight between those and the solids, which can speed etching as well as growth, though a step's values are a lone adatom's. Other atoms first have to leave theirs.", "simulation": "Our own mean-field rate equations, with 15 sites a nm² and nothing fitted to measurements, ran from the clean face for up to 100 cycles. Residues can go on building up for thousands, so even a growth that isn't marked as still changing may later fall, or stop. By-products never return, one with a metal, Si or B but no C or H leaves no faster than its vapour pressure in that functional allows (where it isn't also a reactant, and the calculated solids and 100 Pa of O2 can make it up; RPBE's is often many powers of ten above the others', and can give false etching), and the face keeps its structure. In a cycle, residues stay on top and block the face, and a solid that their chemical potentials favour is only noted. The precursor was also run by itself, on the steps that all its cycles on this face share, and once more with its metal's carbides, nitrides, oxides and phosphides free to grow and one atomic layer of the film within reach. Any carbon of its own can also become graphite, with no barrier, in a third such run, and in no other. In those three its own O, and its N except on a nitride, are crowded as its other fragments are. No other solid has a surface of its own, so the model can miss the growth of an oxide that ends a real window. The cycles ended sooner only where they repeated exactly, or were very slow to integrate. Any others are marked as still changing if their deposit varied by over 5% plus 0.005 atoms a nm² in the last 30, unless they swing. A swing's mean can depend on the time steps. Bare foreign adatoms that are under 1e-20 a site name no solid, unless the face also holds islands of them, or bare carbon chains.", "crowding": "A fragment's binding weakens as in DFT's layers of it, or of one with the same two or more atoms other than H, and steeply beyond the densest, which a small cell can make too sharp for a large ligand. Any other, and NH3, is raised by the layer's spreading pressure times its van der Waals footprint, and if it's volatile by at most its binding. Any attraction in DFT's layers is left out, unless single atoms gather into islands. A gas with a calculated vapour pressure counts as volatile above 1e-4 Pa, a sharp switch that can itself start or stop the growth. Only this cycle's own layers lend their curves, so another cycle on this face may crowd the same fragment differently. A molecule that may lie on top of the layer takes almost no room, so one that evaporates slowly can pile up past a layer. A metal complex's saddle is raised as its reactants are, and any other by the mean of its two sides. There are no hydrogen bonds between unlike species, so NH3 and H2O are hindered too much. In 5678 of our rev-vdW-DF2 calculations of a fragment or a saddle in a layer of another, made after this rule was chosen, the mean rise was 0.52 eV, and 0.80 eV by this rule, whose mean error was 0.50 eV (77% of the rises' mean size). 40% of those layers were of O, CO, Cl or F, and 75% on pure metals. A full layer can jam, since a step's products need their whole size in it, which can give a false lack of growth. Growth can be very sensitive to those sizes: making one residue 7% smaller cut one cycle's a hundredfold, and giving fragments that differ only in H their own sizes, in place of one, moved some onsets by over 200 K, in several functionals alike. The model also assumes that H crowds only H, that bare metal atoms crowd only each other, that a co-reactant's own O, N, halogen, Si, B, Al or Zn species crowd only each other (but for O beside a halide or oxide precursor), and that all the rest crowd each other. In DFT's layers those groups do crowd each other. The assumption stands in for a real layer's defects and for reactions on top of it, so the groups' amounts can add up to more than a real face holds. One further run has a single group. Where a layer was calculated in two cells, and its lone fragment binds more strongly in the wider one than in the narrower, that gain is left out, as is any smaller repulsion."}, "checks_against_measurements": ["This model missed our pass mark against published processes (70% of each outcome right, and temperatures within 50 K, better than guessing their median and 75% in order). So did an earlier version, whose cases guided its changes. It ran at its own doses, on flat faces, and is fitted to no case, but wasn't built blind to any. Growth counted, self-limited or not, at any temperature that the paper tried, unless one foreign solid stayed favoured. The figures are rev-vdW-DF2's. Its new cases are too few for a pass. Of 6 processes that grew the metal, it grew it in 3, but all of those are just old cases with one more dose. In 6 that grew an oxide or a nitride, it grew no metal, but nothing else either. For 7 precursors, its temperatures of decomposition were a mean 219 K from the published ones (42% of the absolute temperature; +162 K with its sign), or 120 K (23%; +40 K) if their carbon can become graphite, against 85 K for guessing their median. Many of the published ones are only upper bounds, and one is disputed. On the old cases, which are no test of the changes, it grew the metal in 19 of the 24 that did (RPBE in 4, and rev-vdW-DF2 in 2 if every adsorbate crowds every other), and wrongly in 3 of the 11 that didn't. It was off by 78 K (16%; +58 K) in 18 lowest reported temperatures of growth, against 47 K for guessing, and by 267 K (50%; +255 K) in 8 of decomposition, or 126 K (24%; +37 K) with graphite, against 86 K. Temperatures outside 50 to 650 °C count as those ends, and without graphite 9 of the 15 precursors didn't decompose below 650 °C. Most of the processes that grew the metal burn the ligands of Ru, Rh or Ir, and none confirms the model's growth from a chloride, or of a silicide or an aluminide.", "Against the tabulated enthalpies of 26 whole reactions of 12 precursors (halides, carbonyls and RuO₄), for each molecule of precursor, the mean absolute error was 1.57 eV (47% of the mean size) in rev-vdW-DF2, 1.59 (47%) in r²SCAN+rVV10, 1.94 (57%) in optB88-vdW and 1.76 (52%) in RPBE. Every one was too far uphill in every method, so the methods' spread doesn't show this error. VASP repeated three of them in all but RPBE, and was a further 0.05 to 0.36 eV uphill (2% to 13% of the error). In rev-vdW-DF2, 93 differences between them of over 0.3 eV (5.1 on average) were 15% off, and 95% had the right sign. So rev-vdW-DF2 missed our pass mark (0.5 eV and 15%). For 3 that burn two precursors' ligands, the mean absolute error was 5.53 eV (8.9% of the mean size) in rev-vdW-DF2, 4.46 (7.1%) in r²SCAN+rVV10, 5.67 (9.1%) in optB88-vdW and 4.88 (7.8%) in RPBE. So rev-vdW-DF2 missed our pass mark (the same).", "Against 15 barriers of small molecules on Ru, Rh, Ir and NiAl, derived from measurements (three are those of functionals that match molecular beams, one of them RPBE), the mean absolute error was 0.41 eV (46% of the mean size) in rev-vdW-DF2, 0.50 (55%) in r²SCAN+rVV10, 0.35 (39%) in optB88-vdW and 0.16 (18%) in RPBE. On average rev-vdW-DF2 put the 7 from the gas 0.56 eV (77%) too low, the 5 splittings on the surface 0.29 eV (31%) too low and the 3 recombinations 0.28 eV (22%) too high. In rev-vdW-DF2, 29 differences between them of over 0.2 eV (0.87 on average) were 58% off, and 86% had the right sign. So rev-vdW-DF2 missed our pass mark (0.2 eV and 25%, with differences under 50% off and 85% right in sign). RPBE met it. Trends between faces are barely tested. No measured case had a halogen, a precursor or a large ligand, or was on Mo or a silicide.", "Against 9 binding energies of H, O and small molecules on Ru, Rh and Ir, derived from measurements, the mean absolute error was 0.33 eV (29% of the mean size) in rev-vdW-DF2, 0.49 (43%) in r²SCAN+rVV10, 0.33 (29%) in optB88-vdW and 0.29 (25%) in RPBE. In rev-vdW-DF2, all of them were too strong. RPBE's error is mostly that of NH₃ and two alkanes, which it binds too weakly or not at all. In rev-vdW-DF2, 7 differences between them of over 0.2 eV (0.61 on average) were 25% off, and 100% had the right sign. So rev-vdW-DF2 missed our pass mark (0.2 eV and 25%, with differences under 50% off and 85% right in sign). Trends between faces are barely tested. No measured case had a halogen, a precursor or a large ligand, or was on Mo or a compound."], "this_network": {"fragments": 65, "steps": {"with a saddle": 82, "with an estimated top": 3}, "layers": 9}, "how_steps_are_given": "Each functional's list is the reaction energy and the barrier (electronic, in eV), and log10 of the rate constant per second at 200, 300 and 400 °C. All are for the bare face, and count from reactants that lie apart, so crowding changes them. A rate is the constant times each reactant's coverage, and a landing's is for one site at its dose's pressure. The bonds and the prefactor are rev-vdW-DF2's, and the prefactor goes with the electronic barrier at 300 °C. The lists of fastest steps rank only scissions, chosen transfers and desorption, and not additions or most other reverse steps, which may be faster.", "cycle": {"simulation": "rev-vdW-DF2's at 400 °C", "outcome": "no growth of Rh, with solid C favoured", "route": "A closed route for one unit of film, which doesn't run at any useful rate. It's pieced together from the commonest steps in any of that simulation's cycles, with a preference for taking up a co-reactant and for ordinary by-products.", "net": {"reaction": "Rh(C2H4)2Cp(g) + 5/4 chd(g) → Rh(s) + 25/12 C6H6(g) + 2 C2H4(g) + 5/4 H2(g)", "electronic energy, and free energy at 200, 300 and 400 °C with each gas at 1 bar, in eV": {"rev-vdW-DF2": [-0.62, -2.91, -3.32, -3.72], "r²SCAN+rVV10": [-0.39, -2.67, -3.08, -3.49], "optB88-vdW": [-0.78, -3.07, -3.47, -3.88], "RPBE": [-1.0, -3.29, -3.69, -4.1]}, "agreement": "The functionals agree on the sign at 300 °C, where they differ by up to 0.61 eV, or 18% of its mean size.", "by_other_methods": {"about": "Enthalpy at 298 K, partly from measurement. The gases and the solid's free atoms are in each method, in Gaussians, with rev-vdW-DF2's vibrations. The atoms condense by their elements' measured enthalpies of sublimation (CRC Handbook, 2000), and a compound forms from its elements in rev-vdW-DF2. It has no spin–orbit coupling, whose lowering of a heavy atom would put deposition further downhill. No rate or simulation uses it. Against the tabulated enthalpies of 12 reductions of gaseous halides and oxides by H₂, the mean absolute error was 0.46 eV (20% of the mean size) in ωB97M-V, 0.55 (23%) in ωB97M(2) and 0.35 (15%) in CCSD(T). So ωB97M-V missed our pass mark (0.5 eV and 15%). On the 26 reactions by which the slabs' methods were checked, the mean absolute error was 0.72 eV (21% of the mean size) in ωB97M-V, 0.85 (25%) in ωB97M(2) and 0.32 (9.4%) in CCSD(T). On the 3 that burn ligands, the mean absolute error was 1.68 eV (2.7% of the mean size) in ωB97M-V, 1.68 (2.7%) in ωB97M(2) and 0.32 (2.1%) in CCSD(T) (on the 1 that gave a value). No scored case had Rh or Ir.", "enthalpy_at_25_°C_eV": {"CCSD(T)": -0.74, "ωB97M-V": -1.24, "ωB97M(2)": -0.54}}}, "doses": [{"dose": "Rh(C2H4)2Cp", "sum": "Rh(C2H4)2Cp(g) → Rh(s) + 5/4 CCHCHC* + 2 C2H4(g) + 5/4 H2(g)", "steps": [{"step": "Rh(C2H4)2Cp(g) → Rh(C2H4)2(Cp)*", "rev-vdW-DF2": [-1.41, 0.0, 3.7, 3.7, 3.7], "r²SCAN+rVV10": [-1.77, 0.0, 3.7, 3.7, 3.7], "optB88-vdW": [-1.38, 0.0, 3.7, 3.7, 3.7], "RPBE": [0.27, 0.27, -3.8, -3.2, -2.7]}, {"step": "Rh(C2H4)2(Cp)* → Rh(C2H4)2* + (Cp)*", "note": "Its top isn't a converged saddle, but is held where a learned potential's was.", "rev-vdW-DF2": [-1.89, 0.54, 8.0, 8.9, 9.6], "r²SCAN+rVV10": [-2.1, 0.61, 7.2, 8.3, 9.0], "optB88-vdW": [-1.87, 0.51, 8.3, 9.2, 9.8], "RPBE": [-1.26, 0.46, 8.8, 9.6, 10.2], "log10_prefactor": 13.7}, {"step": "Rh(C2H4)2* → Rh(C2H4)* + C2H4*", "rev-vdW-DF2": [-0.11, 0.09, 11.3, 11.4, 11.5], "r²SCAN+rVV10": [-0.08, 0.11, 11.2, 11.4, 11.5], "optB88-vdW": [-0.11, 0.11, 11.2, 11.3, 11.4], "RPBE": [-0.23, 0.16, 10.7, 10.9, 11.1], "bonds_at_the_saddle": "Rh–C 2.60 Å", "log10_prefactor": 12.3}, {"step": "(Cp)* → cyclo[CCHCHCHCH]* + H*", "rev-vdW-DF2": [0.69, 1.13, 2.8, 4.7, 6.0], "r²SCAN+rVV10": [0.66, 1.16, 2.6, 4.5, 5.9], "optB88-vdW": [0.74, 1.19, 2.3, 4.2, 5.6], "RPBE": [0.74, 1.19, 2.3, 4.2, 5.6], "bonds_at_the_saddle": "C–H 1.71 Å", "log10_prefactor": 14.7}, {"step": "cyclo[CCHCHCHCH]* → CHCHCHCHC*", "rev-vdW-DF2": [-0.57, 0.85, 4.3, 5.8, 6.9], "r²SCAN+rVV10": [-0.67, 0.87, 4.1, 5.6, 6.7], "optB88-vdW": [-0.51, 0.9, 3.8, 5.4, 6.5], "RPBE": [-0.5, 0.89, 3.9, 5.4, 6.6], "bonds_at_the_saddle": "C–C 1.98 Å", "log10_prefactor": 13.3}, {"step": "CHCHCHCHC* → CCHCHCHC* + H*", "rev-vdW-DF2": [-0.23, 0.39, 10.6, 11.1, 11.6], "r²SCAN+rVV10": [-0.3, 0.35, 11.0, 11.5, 11.9], "optB88-vdW": [-0.21, 0.42, 10.2, 10.8, 11.3], "RPBE": [-0.27, 0.37, 10.8, 11.3, 11.7], "bonds_at_the_saddle": "C–H 1.50 Å", "log10_prefactor": 14.5}, {"step": "CCHCHCHC* → CHCHCHC* + C*", "rev-vdW-DF2": [0.58, 1.68, -4.7, -1.6, 0.5], "r²SCAN+rVV10": [0.44, 1.68, -4.7, -1.7, 0.5], "optB88-vdW": [0.71, 1.69, -4.8, -1.8, 0.4], "RPBE": [0.76, 1.72, -5.2, -2.0, 0.2], "bonds_at_the_saddle": "C–C 2.31 Å", "log10_prefactor": 13.1}, {"step": "CHCHCHC* → CCHCHC* + H*", "rev-vdW-DF2": [-0.25, 0.33, 10.8, 11.2, 11.5], "r²SCAN+rVV10": [-0.31, 0.3, 11.0, 11.4, 11.7], "optB88-vdW": [-0.21, 0.38, 10.2, 10.7, 11.1], "RPBE": [-0.23, 0.36, 10.4, 10.9, 11.3], "bonds_at_the_saddle": "C–H 1.57 Å", "log10_prefactor": 14.1}, {"step": "Rh(C2H4)* → Rh* + C2H4*", "rev-vdW-DF2": [0.35, 0.52, 6.8, 7.7, 8.4], "r²SCAN+rVV10": [0.32, 0.46, 7.4, 8.2, 8.8], "optB88-vdW": [0.35, 0.52, 6.7, 7.7, 8.3], "RPBE": [0.61, 0.83, 3.4, 4.9, 6.0], "bonds_at_the_saddle": "Rh–C 2.78 Å", "log10_prefactor": 12.3}, {"step": "C2H4* → C2H4(g)", "times": "2", "rev-vdW-DF2": [1.26, 1.26, 3.3, 5.4, 6.9], "r²SCAN+rVV10": [1.49, 1.49, 0.7, 3.3, 5.1], "optB88-vdW": [1.23, 1.23, 3.6, 5.7, 7.2], "RPBE": [0.51, 0.51, 11.2, 12.0, 12.5], "log10_prefactor": 16.5}, {"step": "C* + H* → CH*", "times": "1/2", "rev-vdW-DF2": [-0.28, 0.74, 5.5, 6.9, 7.8], "r²SCAN+rVV10": [-0.17, 0.82, 4.7, 6.2, 7.3], "optB88-vdW": [-0.35, 0.74, 5.5, 6.9, 7.9], "RPBE": [-0.37, 0.73, 5.6, 7.0, 8.0], "bonds_at_the_saddle": "C–H 1.61 Å", "log10_prefactor": 13.4}, {"step": "CH* + C* → CHC*", "times": "1/4", "rev-vdW-DF2": [0.45, 1.33, -1.1, 1.3, 3.1], "r²SCAN+rVV10": [0.57, 1.42, -2.1, 0.5, 2.4], "optB88-vdW": [0.45, 1.31, -1.0, 1.5, 3.2], "RPBE": [0.42, 1.3, -0.8, 1.6, 3.3], "bonds_at_the_saddle": "C–C 2.29 Å", "log10_prefactor": 13.0}, {"step": "CHC* + CH* → CHCHC*", "times": "1/4", "rev-vdW-DF2": [0.07, 1.21, 0.1, 2.3, 3.9], "r²SCAN+rVV10": [0.16, 1.35, -1.4, 1.2, 2.9], "optB88-vdW": [0.0, 1.17, 0.5, 2.7, 4.2], "RPBE": [0.01, 1.19, 0.3, 2.5, 4.1], "bonds_at_the_saddle": "C–C 2.00 Å", "log10_prefactor": 13.0}, {"step": "CHCHC* + C* → CCHCHC*", "times": "1/4", "rev-vdW-DF2": [-0.54, 0.99, 2.3, 4.2, 5.5], "r²SCAN+rVV10": [-0.39, 1.15, 0.7, 2.8, 4.3], "optB88-vdW": [-0.56, 1.0, 2.2, 4.1, 5.4], "RPBE": [-0.59, 0.99, 2.4, 4.2, 5.5], "bonds_at_the_saddle": "C–C 2.08 Å", "log10_prefactor": 12.9}, {"step": "2 H* → H2*", "times": "5/4", "rev-vdW-DF2": [0.57, 0.59, 7.6, 8.9, 9.8], "r²SCAN+rVV10": [0.62, 0.63, 7.1, 8.5, 9.4], "optB88-vdW": [0.53, 0.57, 8.1, 9.3, 10.1], "RPBE": [0.53, 0.55, 8.1, 9.3, 10.1], "bonds_at_the_saddle": "H–H 1.17 Å", "log10_prefactor": 14.1}, {"step": "H2* → H2(g)", "times": "5/4", "rev-vdW-DF2": [0.47, 0.47, 9.4, 10.2, 10.7], "r²SCAN+rVV10": [0.65, 0.65, 7.4, 8.6, 9.3], "optB88-vdW": [0.39, 0.39, 10.3, 10.9, 11.3], "RPBE": [0.22, 0.22, 12.0, 12.3, 12.6], "log10_prefactor": 14.3}, {"step": "Rh* → Rh(s)", "reaction_energy_eV": {"rev-vdW-DF2": -1.55, "r²SCAN+rVV10": -1.62, "optB88-vdW": -1.47, "RPBE": -1.36}}]}, {"dose": "chd", "sum": "5/4 chd(g) + 5/4 CCHCHC* → 25/12 C6H6(g)", "steps": [{"step": "chd(g) → chd*", "times": "5/4", "rev-vdW-DF2": [-2.4, 0.0, 5.0, 4.9, 4.9], "r²SCAN+rVV10": [-2.81, 0.0, 5.0, 4.9, 4.9], "optB88-vdW": [-2.3, 0.0, 5.0, 4.9, 4.9], "RPBE": [-0.7, 0.0, 5.0, 4.9, 4.9]}, {"step": "chd* → cyclo[CH2CHCHCHCHCH]* + H*", "times": "5/4", "rev-vdW-DF2": [-0.62, 0.29, 10.2, 10.7, 11.1], "r²SCAN+rVV10": [-0.73, 0.28, 10.3, 10.8, 11.1], "optB88-vdW": [-0.52, 0.32, 9.9, 10.4, 10.8], "RPBE": [-0.45, 0.31, 10.0, 10.5, 10.9], "bonds_at_the_saddle": "C–H 1.14 Å", "log10_prefactor": 13.3}, {"step": "cyclo[CH2CHCHCHCHCH]* → C6H6* + H*", "times": "5/4", "rev-vdW-DF2": [-0.6, 0.34, 10.4, 10.8, 11.2], "r²SCAN+rVV10": [-0.66, 0.33, 10.4, 10.9, 11.2], "optB88-vdW": [-0.53, 0.43, 9.5, 10.1, 10.5], "RPBE": [-0.47, 0.44, 9.3, 10.0, 10.4], "bonds_at_the_saddle": "C–H 1.51 Å", "log10_prefactor": 13.8}, {"step": "C6H6* → C6H6(g)", "times": "25/12", "rev-vdW-DF2": [2.39, 2.39, -7.8, -3.4, -0.4], "r²SCAN+rVV10": [2.81, 2.81, -12.3, -7.1, -3.5], "optB88-vdW": [2.21, 2.21, -5.9, -1.8, 1.0], "RPBE": [0.61, 0.61, 11.1, 12.2, 13.0], "log10_prefactor": 17.6}, {"step": "CCHCHC* + H* → CHCHCHC*", "times": "5/12", "rev-vdW-DF2": [0.25, 0.58, 7.1, 8.2, 9.0], "r²SCAN+rVV10": [0.31, 0.62, 6.7, 7.8, 8.7], "optB88-vdW": [0.21, 0.58, 7.0, 8.1, 8.9], "RPBE": [0.23, 0.59, 7.0, 8.1, 8.9], "bonds_at_the_saddle": "C–H 1.57 Å", "log10_prefactor": 13.3}, {"step": "CHCHCHC* → CHCHC* + CH*", "times": "5/12", "rev-vdW-DF2": [0.0, 0.92, 3.6, 5.3, 6.4], "r²SCAN+rVV10": [-0.09, 0.96, 3.2, 4.9, 6.1], "optB88-vdW": [0.0, 0.94, 3.4, 5.1, 6.3], "RPBE": [-0.01, 0.94, 3.5, 5.1, 6.3], "bonds_at_the_saddle": "C–C 1.94 Å", "log10_prefactor": 13.4}, {"step": "CHCHC* → CHC* + CH*", "times": "5/12", "rev-vdW-DF2": [-0.07, 1.14, 2.0, 4.1, 5.5], "r²SCAN+rVV10": [-0.16, 1.19, 1.5, 3.6, 5.1], "optB88-vdW": [0.0, 1.17, 1.7, 3.8, 5.2], "RPBE": [-0.01, 1.18, 1.6, 3.7, 5.2], "bonds_at_the_saddle": "C–C 2.00 Å", "log10_prefactor": 14.1}, {"step": "2 CH* → C2H2*", "times": "5/12", "rev-vdW-DF2": [0.46, 1.14, 0.6, 2.8, 4.3], "r²SCAN+rVV10": [0.57, 1.21, -0.1, 2.1, 3.7], "optB88-vdW": [0.4, 1.13, 0.7, 2.9, 4.4], "RPBE": [0.4, 1.13, 0.8, 2.9, 4.4], "bonds_at_the_saddle": "C–C 2.31 Å", "log10_prefactor": 12.8}, {"step": "C2H2* → CHC* + H*", "times": "5/12", "rev-vdW-DF2": [0.27, 0.97, 4.6, 6.2, 7.3], "r²SCAN+rVV10": [0.17, 0.93, 5.1, 6.6, 7.7], "optB88-vdW": [0.4, 1.09, 3.3, 5.1, 6.4], "RPBE": [0.39, 1.09, 3.3, 5.1, 6.4], "bonds_at_the_saddle": "C–H 1.61 Å", "log10_prefactor": 14.7}, {"step": "CCHCHC* + CHC* → CCHCHCCHC*", "times": "5/6", "rev-vdW-DF2": [-0.28, 1.18, 0.5, 2.7, 4.2], "r²SCAN+rVV10": [-0.19, 1.28, -0.6, 1.8, 3.5], "optB88-vdW": [-0.33, 1.18, 0.5, 2.7, 4.3], "RPBE": [-0.28, 1.21, 0.1, 2.4, 4.0], "bonds_at_the_saddle": "C–C 1.95 Å", "log10_prefactor": 13.1}, {"step": "CCHCHCCHC* + H* → CCHCHCHCHC*", "times": "5/6", "rev-vdW-DF2": [-0.15, 0.73, 5.9, 7.3, 8.2], "r²SCAN+rVV10": [-0.08, 0.88, 4.3, 6.0, 7.1], "optB88-vdW": [-0.28, 0.64, 6.8, 8.0, 8.9], "RPBE": [-0.29, 0.53, 8.0, 9.0, 9.7], "bonds_at_the_saddle": "C–H 1.54 Å", "log10_prefactor": 13.7}, {"step": "CCHCHCHCHC* → cyclo[CCCHCHCHCH]*", "times": "5/6", "rev-vdW-DF2": [0.56, 1.33, 0.2, 2.7, 4.5], "r²SCAN+rVV10": [0.77, 1.55, -2.1, 0.8, 2.9], "optB88-vdW": [0.36, 1.2, 1.7, 3.9, 5.5], "RPBE": [0.05, 0.85, 5.3, 6.9, 8.1], "bonds_at_the_saddle": "C–C 1.95 Å", "log10_prefactor": 14.4}, {"step": "cyclo[CCCHCHCHCH]* + H* → cyclo[CCHCHCHCHCH]*", "times": "5/6", "rev-vdW-DF2": [-0.38, 0.65, 6.0, 7.3, 8.1], "r²SCAN+rVV10": [-0.47, 0.68, 5.7, 7.0, 7.9], "optB88-vdW": [-0.28, 0.65, 6.0, 7.2, 8.1], "RPBE": [0.12, 0.68, 5.7, 7.0, 7.9], "bonds_at_the_saddle": "C–H 1.47 Å", "log10_prefactor": 13.0}, {"step": "cyclo[CCHCHCHCHCH]* + H* → C6H6*", "times": "5/6", "rev-vdW-DF2": [-0.63, 0.49, 8.0, 9.0, 9.6], "r²SCAN+rVV10": [-0.56, 0.54, 7.5, 8.5, 9.3], "optB88-vdW": [-0.72, 0.5, 8.0, 9.0, 9.6], "RPBE": [-0.7, 0.51, 7.9, 8.9, 9.6], "bonds_at_the_saddle": "C–H 1.72 Å", "log10_prefactor": 13.3}]}]}, "competing_reactions": {"fastest_steps_of_each_reactant_and_ligand": {"Rh(C2H4)2(Cp)*": [{"step": "Rh(C2H4)2(Cp)* → Rh(C2H4)2* + (Cp)*", "values": "as above"}, {"step": "Rh(C2H4)2(Cp)* → Rh(cyclo[CCHCHCHCH])(C2H4)2* + H*", "rev-vdW-DF2": [-1.73, 0.59, 7.9, 8.8, 9.4], "r²SCAN+rVV10": [-1.95, 0.61, 7.6, 8.6, 9.3], "optB88-vdW": [-1.64, 0.6, 7.7, 8.7, 9.3], "RPBE": [-0.91, 0.58, 8.0, 8.9, 9.5], "bonds_at_the_saddle": "C–H 1.56 Å", "log10_prefactor": 13.9}, {"step": "Rh(C2H4)2(Cp)* + H* → Rh(C2H4)2* + CpH*", "note": "Its top isn't a converged saddle, but is held where a learned potential's was.", "rev-vdW-DF2": [-1.26, 0.9, 3.9, 5.5, 6.7], "r²SCAN+rVV10": [-1.38, 1.0, 2.8, 4.6, 5.9], "optB88-vdW": [-1.32, 0.87, 4.2, 5.8, 6.9], "RPBE": [-0.73, 0.64, 6.6, 7.8, 8.6], "log10_prefactor": 13.5}, {"step": "Rh(C2H4)2(Cp)* → Rh(C2H4)2Cp(g)", "rev-vdW-DF2": [1.41, 1.41, 2.7, 5.2, 6.9], "r²SCAN+rVV10": [1.77, 1.77, -1.2, 2.0, 4.2], "optB88-vdW": [1.38, 1.38, 3.0, 5.5, 7.2], "RPBE": [-0.27, 0.0, 13.0, 13.1, 13.1], "log10_prefactor": 17.6}], "chd*": [{"step": "chd* → cyclo[CH2CHCHCHCHCH]* + H*", "values": "as above"}, {"step": "chd* → chd(g)", "rev-vdW-DF2": [2.4, 2.4, -7.2, -2.7, 0.4], "r²SCAN+rVV10": [2.81, 2.81, -11.5, -6.3, -2.7], "optB88-vdW": [2.3, 2.3, -6.1, -1.9, 1.1], "RPBE": [0.7, 0.7, 11.0, 12.2, 13.1], "log10_prefactor": 18.4}], "C2H4*": [{"step": "C2H4* → CH2CH* + H*", "rev-vdW-DF2": [-0.07, 0.45, 9.0, 9.5, 9.9], "r²SCAN+rVV10": [-0.17, 0.44, 9.0, 9.6, 10.0], "optB88-vdW": [0.08, 0.56, 7.8, 8.6, 9.1], "RPBE": [0.13, 0.62, 7.2, 8.1, 8.7], "bonds_at_the_saddle": "C–H 1.61 Å", "log10_prefactor": 13.5}, {"step": "C2H4* → C2H4(g)", "values": "as above"}, {"step": "C2H4* → 2 CH2*", "rev-vdW-DF2": [0.23, 1.23, 0.4, 2.6, 4.1], "r²SCAN+rVV10": [0.11, 1.25, 0.2, 2.4, 3.9], "optB88-vdW": [0.42, 1.32, -0.6, 1.7, 3.4], "RPBE": [0.47, 1.39, -1.3, 1.1, 2.8], "bonds_at_the_saddle": "C–C 1.97 Å", "log10_prefactor": 13.4}], "(Cp)*": [{"step": "(Cp)* → cyclo[CCHCHCHCH]* + H*", "values": "as above"}, {"step": "(Cp)* → CHCHCHCHCH*", "rev-vdW-DF2": [0.36, 1.14, 1.6, 3.6, 5.0], "r²SCAN+rVV10": [0.31, 1.17, 1.3, 3.3, 4.8], "optB88-vdW": [0.44, 1.2, 0.9, 3.0, 4.5], "RPBE": [0.47, 1.23, 0.6, 2.8, 4.3], "bonds_at_the_saddle": "C–C 1.99 Å", "log10_prefactor": 13.6}]}, "the_precursor_alone": {"about": "One dose and purge of the precursor on the clean face at 400 °C, in rev-vdW-DF2's simulation.", "gases_given_off_less_taken_up_per_nm2": {"H2(g)": 6.1, "C2H4(g)": 2.4, "Rh(C2H4)2Cp(g)": -2.3}, "left_on_each_nm2": {"CCHCHC*": 3.1, "CCHCHCHC*": 0.63, "C*": 0.25}, "one_of_its_routes": "Rh(C2H4)2Cp(g) → Rh(s) + CCHCHCHC* + 2 C2H4(g) + H2(g)", "steps": [{"step": "Rh(C2H4)2Cp(g) → Rh(C2H4)2(Cp)*", "values": "as above"}, {"step": "Rh(C2H4)2(Cp)* → Rh(cyclo[CCHCHCHCH])(C2H4)2* + H*", "values": "as above"}, {"step": "Rh(cyclo[CCHCHCHCH])(C2H4)2* → Rh(C2H4)2* + cyclo[CCHCHCHCH]*", "rev-vdW-DF2": [0.53, 0.53, 7.2, 8.2, 8.9], "r²SCAN+rVV10": [0.51, 0.61, 6.2, 7.4, 8.2], "optB88-vdW": [0.51, 0.51, 7.9, 8.8, 9.4], "RPBE": [0.4, 0.4, 8.7, 9.5, 10.0], "bonds_at_the_saddle": "Rh–C 2.85 Å", "log10_prefactor": 12.9}, {"step": "Rh(C2H4)2* → Rh(C2H4)* + C2H4*", "values": "as above"}, {"step": "cyclo[CCHCHCHCH]* → CHCHCHCHC*", "values": "as above"}, {"step": "CHCHCHCHC* → CCHCHCHC* + H*", "values": "as above"}, {"step": "Rh(C2H4)* → Rh* + C2H4*", "values": "as above"}, {"step": "C2H4* → C2H4(g)", "times": "2", "values": "as above"}, {"step": "2 H* → H2*, with no saddle by assumption", "note": "Many starts of H2* fell apart as they relaxed on the learned potential PET-MAD, so the simulation lets it split and rejoin with no saddle, beside any path that has one. DFT didn't test that.", "reaction_energy_eV": {"rev-vdW-DF2": 0.57, "r²SCAN+rVV10": 0.62, "optB88-vdW": 0.53, "RPBE": 0.53}}, {"step": "H2* → H2(g)", "values": "as above"}, {"step": "Rh* → Rh(s)", "values": "as above"}]}, "by_thermodynamics": {"about": "Each reactant's most favourable overall reaction by itself or with the film, whatever its rate, among the calculated solids and this network's gases, by rev-vdW-DF2's free energy at 300 °C.", "Rh(C2H4)2Cp": {"reaction": "Rh(C2H4)2Cp(g) → Rh(s) + 23/4 C(s) + 13/4 CH4(g)", "electronic energy, and free energy at 200, 300 and 400 °C with each gas at 1 bar, in eV": {"rev-vdW-DF2": [-4.73, -6.01, -6.25, -6.48], "r²SCAN+rVV10": [-4.85, -6.12, -6.36, -6.59], "optB88-vdW": [-4.82, -6.1, -6.34, -6.57], "RPBE": [-3.99, -5.27, -5.51, -5.74]}, "agreement": "The functionals agree on the sign at 300 °C, where they differ by up to 0.85 eV, or 14% of its mean size."}, "chd": {"reaction": "chd(g) → 4 C(s) + 2 CH4(g)", "electronic energy, and free energy at 200, 300 and 400 °C with each gas at 1 bar, in eV": {"rev-vdW-DF2": [-2.61, -3.19, -3.29, -3.38], "r²SCAN+rVV10": [-2.76, -3.33, -3.44, -3.53], "optB88-vdW": [-2.65, -3.22, -3.32, -3.42], "RPBE": [-2.14, -2.71, -2.81, -2.91]}, "agreement": "The functionals agree on the sign at 300 °C, where they differ by up to 0.63 eV, or 20% of its mean size."}}, "decomposition_in_the_gas": {"method": "Single points in Gaussian bases in our DFT code, on PBE0-D3(BJ) structures, for the single steps that a search with the learned potential OrbMol-v2 found likeliest. Saddles have transition-state theory's rates, and bonds that break without one a ceiling, from rejoining at every collision. The rates are for 10 Pa of the vapour in 100 Pa of N2, and are forward ones alone, so less is lost where the products rejoin. Surfaces, chains and routes of several steps aren't counted, and can be far faster. Against 5 measured rates of silanes' and aluminium alkyls' eliminations at high pressure, the rates were off by a mean factor of 18.1 in ωB97M-V, 19.8 in PBE0-D3(BJ) and 86.0 in r²SCAN-D4. As free-energy barriers, in ωB97M-V, 8 differences between them of over 0.2 eV (0.68 on average) were 29% off, and 100% had the right sign. So ωB97M-V missed our pass mark (tenfold, with differences under 50% off and 85% right in sign). No transition metal's rate was checked, nor the slowing at low pressure. These rates aren't in the simulation.", "Rh(C2H4)2Cp": {"fastest_at_400_°C": "Rh(C2H4)2Cp → Rh(C2H4)Cp + C2H4", "log10 of a ceiling on the calculated channels' forward rate per second at 200, 300 and 400 °C": {"ωB97M-V": [0.8, 3.8, 5.6], "PBE0-D3(BJ)": [-0.7, 2.6, 4.8], "r²SCAN-D4": [-1.7, 1.7, 4.1], "ωB97M(2)": [-1.8, 1.7, 4.1], "CCSD(T)": [-0.9, 2.4, 4.7]}}, "chd": {"fastest_at_400_°C": "chd → cyclo[CH2CHCHCHCHCH] + H", "doubts": ["A molecule with a ring or a multiple bond often falls apart fastest by a shift of hydrogen, a retro-ene step or its ring's opening, which the total lacks."], "log10 of a ceiling on the calculated channels' forward rate per second at 200, 300 and 400 °C": {"ωB97M-V": [-17.9, -11.9, -7.6], "PBE0-D3(BJ)": [-15.8, -10.2, -6.2], "r²SCAN-D4": [-14.8, -9.3, -5.4], "ωB97M(2)": [-18.4, -12.3, -7.9], "CCSD(T)": [-18.5, -12.3, -8.0]}}}}, "simulated_growth": {"about": "Simulated every 25 °C. Growth is the metal's atoms a nm² in the last cycle, and counts from 0.15. It's unlimited, as in chemical vapour deposition, if it's over 30 or if a dose of the precursor by itself still deposits over a quarter as much after 200 to 1,900 s of it, on the shared steps, which lack any traps or routes that this cycle's add. That deposit may then still be changing, by tenfold or more. What one reactant deposits otherwise is named at about that share, and etching is a net loss of the metal. Such rates assume an endless supply of gas. Self-limited growth needn't be saturated, since the cycle may clear the residues that stop a reactant by itself. A window is where growth is self-limited, the metal's share of the deposit is within 9 at.% of the film's, the precursor doesn't go on depositing with its residues, and no foreign solid is named. One is named only if it's favoured at the end of every dose (in unlimited growth, of the precursor's), among the elements and the incomplete set of compounds, nearly all binary, that were calculated. The face also has to hold over one atom a nm² of each of its foreign elements, even if only in whole ligands, so a solid may be favoured within a window too. Of several, the one that gains most for each of its atoms is named, though another may be more stable. All four functionals put every checked deposition from a halide, a carbonyl or RuO4 too far uphill, by about half of its enthalpy's mean size, so a lack of growth, or etching, may be false even where they agree.", "doubt": "The precursor's carbon has no sink in the model's main runs, so any that stays shuts the face, and limits the growth by assumption. A lack of deposition by the precursor alone, or a window's upper end, is therefore no sign that it's stable. In the other limit, if its carbon can also become graphite with no barrier, which may be too easy, the precursor alone first goes on depositing at 350 °C in rev-vdW-DF2. Only bare C atoms and chains become graphite, so any other fragments can jam the face, and delay that by over 100 K.", "rev-vdW-DF2": {"outcomes": {"50 to 650 °C": "no growth of Rh, with solid C favoured"}, "°C": [100, 150, 200, 250, 300, 350, 400], "Rh in a cycle": [0.075, 0.048, 0.045, 0.019, 0.0087, 0.0099, 0.011], "Rh from the precursor alone, with no sink for its carbon": [0.012, 0, 0, 0, 0, 0.0053, 0], "Rh from the precursor alone, if its residues can form solids, and its carbon graphite, with no barrier": [0.028, 0, 0, 0, 0, 0.2, 3.4], "still_changing_in_the_last_cycle": "100 and 175 to 200 °C", "earlier_cycles_that_did_grow_where_the_last_doesn't,_if_ten_or_more": {"100 °C": 48, "200 °C": 10}, "C left in broken ligands by its first dose": [7.7, 14, 15, 16, 16, 16, 16], "at_400_°C_where_the_cycles_give_no_growth": {"left_on_each_nm2": {"CCHCHC*": 4.2, "CCHCHCCHC*": 0.12}, "most_limiting_step": "C6H6* → C6H6(g), in the dose and purge of chd. Its barrier on the bare face is 2.39 eV. Made ten times faster both ways, it raises the growth a few cycles later from 0.011 to 0.02, the most of 25 tried that pile up no residue. Over the last 20 of 200 more cycles the mean growth is 0.02 with that haste, and 0.011 without."}}, "r²SCAN+rVV10": {"outcomes": {"50 to 75 °C": "no growth of Rh", "100 to 650 °C": "no growth of Rh, with solid C favoured"}, "°C": [100, 150, 200, 250, 300, 350, 400], "Rh in a cycle": [0.075, 0.11, 0.059, 0.061, 0.02, 0.0078, 0.0078], "Rh from the precursor alone, with no sink for its carbon": [0, 0.01, 0, 0, 0, 0, 0], "Rh from the precursor alone, if its residues can form solids, and its carbon graphite, with no barrier": [0, 0.0099, 0.0068, 0, 0, 0.01, 3.1], "earlier_cycles_that_did_grow_where_the_last_doesn't,_if_ten_or_more": {"125 °C": 25}, "C left in broken ligands by its first dose": [8.4, 13, 15, 16, 16, 16, 16], "at_400_°C_where_the_cycles_give_no_growth": {"left_on_each_nm2": {"CCHCHC*": 4.4}, "most_limiting_step": "CHCHC* → CHC* + CH*, in the dose and purge of chd. Its barrier on the bare face is 1.19 eV. Made ten times faster both ways, it raises the growth a few cycles later from 0.0078 to 0.014, the most of 29 tried that pile up no residue. Over the last 20 of 200 more cycles the mean growth is 0.014 with that haste, and 0.0078 without."}}, "optB88-vdW": {"outcomes": {"50 to 100 °C": "self-limited growth, with solid C favoured", "125 to 650 °C": "no growth of Rh, with solid C favoured"}, "°C": [100, 150, 200, 250, 300, 350, 400], "Rh in a cycle": [0.33, 0.021, 0.046, 0.036, 0.043, 0.043, 0.051], "Rh from the precursor alone, with no sink for its carbon": [0, 0, 0, 0, 0, 0.0054, 0], "Rh from the precursor alone, if its residues can form solids, and its carbon graphite, with no barrier": [0.0055, 0, 0, 0, 0, 0.11, 3.2], "still_changing_in_the_last_cycle": "100 °C", "earlier_cycles_that_did_grow_where_the_last_doesn't,_if_ten_or_more": {"125 °C": 27}, "C left in broken ligands by its first dose": [5.1, 13, 15, 16, 16, 16, 16]}, "RPBE": {"outcomes": {"50 to 325 °C": "no growth of Rh", "350 to 650 °C": "no growth of Rh, with solid C favoured"}, "°C": [100, 150, 200, 250, 300, 350, 400], "Rh in a cycle": [0, 0, 0, 0, 0, 0, 0], "Rh from the precursor alone, with no sink for its carbon": [0, 0, 0, 0, 0, 0, 0], "Rh from the precursor alone, if its residues can form solids, and its carbon graphite, with no barrier": [0, 0, 0, 0, 0, 0, 0], "C left in broken ligands by its first dose": [0, 0, 0, 0, 0, 0, 0], "at_400_°C_where_the_cycles_give_no_growth": {"left_on_each_nm2": {"C*": 1.1}, "most_limiting_step": "The face is still slowly filling with C, of which the doses remove less than they bring."}}, "rev-vdW-DF2, if every adsorbate crowds every other": {"50 to 650 °C": "no growth of Rh, with solid C favoured"}}, "one_simulated_cycle": {"about": "Cycle 5 of rev-vdW-DF2's simulation at 400 °C, on each nm². Only the largest amounts are given.", "doses": [{"dose": "Rh(C2H4)2Cp", "gases_given_off_less_taken_up": {"C2H4(g)": 0.022, "Rh(C2H4)2Cp(g)": -0.011, "H2(g)": 0.0074}, "left_after_its_purge": {"CCHCHC*": 4.2, "CCHCHCCHC*": 0.14}}, {"dose": "chd", "gases_given_off_less_taken_up": {"chd(g)": -4500000, "C6H6(g)": 4500000, "H2(g)": 4500000, "CH4(g)": 0.32, "cyclo[CH2CH2CH2CH2CHCH](g)": 0.077, "C2H2(g)": 0.015, "C2H4(g)": 0.01}, "left_after_its_purge": {"CCHCHC*": 4.2, "CCHCHCCHC*": 0.12}}]}, "simulated_window_up_to_400_°C": {"rev-vdW-DF2": "none", "r²SCAN+rVV10": "none", "optB88-vdW": "none", "RPBE": "none", "agreement": "No functional has one.", "rev-vdW-DF2, if every adsorbate crowds every other": "none", "self-limited growth, without the window's other conditions": {"rev-vdW-DF2": "none", "r²SCAN+rVV10": "none", "optB88-vdW": "50 to 100 °C", "RPBE": "none"}}}